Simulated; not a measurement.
{"formula": "LaMg2Cu9", "space_group": "P6_3/mmc", "property": "plasma frequency and Fermi velocity", "method": {"name": "r²SCAN", "program": "The DFT code and BoltzTraP2 26.3.1", "known_error": "In our tests on 28 metals, its plasma frequencies missed the measured ones by 13% in the median and were mostly too high, most of all in the magnets Fe and FeSn, at 1.7 and 2.6 times the measured."}, "notes": ["BoltzTraP2 interpolated the bands from 2268 irreducible k-points. The sums over the Fermi surface are at 300 K, without spin–orbit coupling. The plasma frequency is Drude's, unscreened. All electrons are taken to have one mean free path λ, which isn't calculated. Correlations that make electrons heavier are left out."], "structure": {"cell": {"a": 5.039, "c": 16.077}, "sites": [["La", "2c", "1/3", "2/3", 0.25], ["Mg", "4f", "1/3", "2/3", 0.0297], ["Cu", "2a", 0, 0, 0], ["Cu", "2b", 0, 0, 0.25], ["Cu", "2d", "1/3", "2/3", 0.75], ["Cu", "12k", 0.1677, 0.3354, 0.622]], "relaxed_in": "r²SCAN", "starting_structure": "a calculated one from the Materials Project"}, "values": {"plasma_frequency_eV": 3.77, "rms_fermi_velocity_1e5_m_per_s": 4.48, "resistivity_times_mean_free_path_1e-16_ohm_m2": 16.9, "lowest_plasma_frequency_eV": 3.2, "highest_plasma_frequency_eV": 4.71, "resistivity_times_mean_free_path_along_best_axis_1e-16_ohm_m2": 11.2, "resistivity_times_mean_free_path_along_worst_axis_1e-16_ohm_m2": 22.6}, "ground_state": {"method": "r²SCAN", "program": "dft", "energy_above_hull_meV_per_atom": 0, "magnetic_order": "none"}, "notes_on_the_results": {"notes": ["The plasma frequency is 3.20 eV in the ab plane and 4.71 along c, with a root mean square of 3.77. On their own k-mesh, these sums have 0.40 states per eV and atom at the Fermi level.", "The resistivity times λ is 22.6 × 10⁻¹⁶ Ω m² in the ab plane and 11.2 along c, with a harmonic mean of 16.9."]}, "run_times": {"this_property": ["r²SCAN single point with band energies, 18 runs (24 atoms, 192 k-points): from 14 s (bands at 24 k-points) to 79 s (bands at 378 k-points) on 16 vCPUs, summing to 17 min.", "BoltzTraP2, band interpolation and Boltzmann transport, 6 runs (24 atoms): from 4 s (10 bands, 24 irreducible k-points) to 62 s (11 bands, 2,268 irreducible k-points) on 4 vCPUs (AMD EPYC), summing to 1.7 min.", "Together these used 4.7 vCPU-hours."]}}